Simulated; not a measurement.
{"formula": "TiPtGe", "space_group": "F-43m", "property": "shifts of the vibrations at Γ with pressure", "method": {"name": "harmonic modes at Γ, from force constants by perturbation theory in r²SCAN, in cells with 2% less and more volume, with the shape and atoms relaxed", "program": "The DFT code, with our own scripts for the modes and their slopes", "known_error": "In our tests on 14 insulators without moments, half of 62 measured slopes, all under 10 cm⁻¹ per GPa, were met within 0.4, and nine in ten within 1.1."}, "notes": ["A Grüneisen parameter is −d ln ν/d ln V, and a slope is that times the frequency over the bulk modulus, both at zero pressure and 0 K.", "Polar modes are taken at their transverse frequencies.", "In our tests, two codes' Grüneisen parameters differed by up to 0.15 for lines above 170 cm⁻¹, and mostly by up to 0.4 for those from 90 to 150, and none under 90 was compared.", "The values leave out spin–orbit coupling.", "The remaining notes are on the crystal's structure and ground state.", "In an intermetallic compound, boride, carbide or silicide of a transition metal, the gap in r²SCAN can be too wide as well as too narrow.", "With spin–orbit coupling a gap in r²SCAN is usually too narrow, so it needn't be nearer the real one than the gap without."], "values": {"highest_mode_slope_cm-1_per_GPa": 3.0, "highest_mode_gruneisen_parameter": 2.01, "least_gruneisen_parameter_of_modes_from_50_cm-1": 1.95, "modes": [{"frequency_cm-1": 197, "symmetry": "T2", "allowed_in": "Raman and infrared", "gruneisen_parameter": 1.95, "slope_cm-1_per_GPa": 2.3, "kinetic_energy_and_motion": "Ge 74%, Pt 25%; stretches Pt–Ge"}, {"frequency_cm-1": 248, "symmetry": "T2", "allowed_in": "Raman and infrared", "gruneisen_parameter": 2.01, "slope_cm-1_per_GPa": 3.0, "kinetic_energy_and_motion": "Ti 85%"}], "bulk_modulus_GPa": 167}, "structure": {"cell": {"a": 5.948}, "sites": [["Ti", "4a", 0, 0, 0], ["Pt", "4c", 0.25, 0.25, 0.25], ["Ge", "4b", 0.5, 0.5, 0.5]], "relaxed_in": "r²SCAN", "starting_structure": "a calculated one from the Materials Project"}, "ground_state": {"method": "r²SCAN", "program": "dft", "energy_above_hull_meV_per_atom": 0, "magnetic_order": "none"}, "notes_on_the_results": {"notes": ["A separate calculation of its harmonic spectrum, by frozen waves, found no imaginary mode at its own wavevectors."]}, "run_times": {"this_property": ["r²SCAN relaxation in a fixed cell, 3 runs (3 atoms, 9×9×9 k-mesh, 1 step): 6 to 7 s each on 4 vCPUs (AMD EPYC), summing to 20 s.", "r²SCAN DFPT Γ-point phonons with their ground state, 3 runs (3 atoms, 7×7×7 k-mesh): 12 s each on 4 vCPUs (AMD EPYC), summing to 36 s.", "Together these used 3.7 vCPU-minutes."]}}